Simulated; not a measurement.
{"formula": "Ba3MgZn7", "space_group": "Cmcm", "property": "relaxed structure and formation energy", "method": {"name": "r²SCAN", "program": "dft", "known_error": "On alloys and other crystals with few anions or none in our tests, it missed measured formation enthalpies by 0.05 eV per atom and volumes by 1.5% on average. Its competing phases and elements may have used any of our builds. Put on one zero, their energies agreed within 0.13 meV per atom in nine of ten, but about one magnetic run in fifty ended in another state."}, "notes": ["A learned potential took the relaxation's first steps, and DFT finished it. No distortion of lower symmetry was looked for, except any that an order of spins or orbitals brings, so the crystal may be unstable against one.", "The hull is built from a list of measured and predicted phases of these elements, in the same method. Most of those were relaxed by a learned potential and then loosely by DFT, which in a few left the potential's cell as it was.", "The states at the Fermi level are averaged over about 0.1 eV.", "A label such as Ba1 counts that element's sites, in the structure's order.", "The formation energy is relative to bcc Ba, hcp Mg and hcp Zn.", "Our list of phases has no other structure of this formula, so none was compared."], "structure": {"cell": {"a": 4.37, "b": 21.294, "c": 12.96}, "sites": [["Ba", "4c", 0, 0.2409, 0.25], ["Ba", "8f", 0, 0.1062, 0.5558], ["Mg", "4c", 0, 0.0505, 0.25], ["Zn", "4c", 0, 0.4521, 0.25], ["Zn", "8f", 0, 0.2722, 0.5346], ["Zn", "8f", 0, 0.3706, 0.6536], ["Zn", "8f", 0, 0.481, 0.594]], "relaxed_in": "r²SCAN", "before_relaxation": {"source": "a calculated one from the Alexandria database", "space_group": "Cmcm", "cell": {"a": 4.421, "b": 21.371, "c": 13.085}, "sites": [["Ba", "4c", 0, 0.2426, 0.25], ["Ba", "8f", 0, 0.1072, 0.5547], ["Mg", "4c", 0, 0.0493, 0.25], ["Zn", "4c", 0, 0.446, 0.25], ["Zn", "8f", 0, 0.2724, 0.5345], ["Zn", "8f", 0, 0.37, 0.6536], ["Zn", "8f", 0, 0.4824, 0.5957]]}}, "values": {"formation_energy_eV_per_atom": -0.187, "energy_above_hull_meV_per_atom": 34, "cohesive_energy_eV_per_atom": 1.84, "band_gap_eV": 0.0, "states_at_fermi_level_per_eV_per_atom": 0.8, "unenhanced_sommerfeld_coefficient_mJ_per_K2_per_mol_of_atoms": 1.87, "density_g_per_cm3": 4.92, "volume_Å3_per_atom": 27.41, "magnetic_order": "none", "dimensions_of_bonding": 3, "is_polar": false, "nearest_neighbours_Å": {"Zn–Zn": 2.47, "Mg–Zn": 3.03, "Ba–Zn": 3.46}, "neighbours": {"Ba1": "10 Zn (4 at 3.46, 4 at 3.56 and 2 at 3.75 Å), 1 Mg at 4.06 Å and 2 Ba at 4.37 Å", "Ba2": "11 Zn at 3.46 to 3.59 Å", "Mg": "10 Zn (6 at 3.03 and 4 at 3.05 Å)", "Zn1": "2 Zn at 2.47 Å (110° apart), 2 Mg at 3.03 Å and 4 Ba at 3.56 Å", "Zn2": "3 Zn (2 at 2.54 and 1 at 2.60 Å) and 6 Ba at 3.55 to 3.75 Å", "Zn3 and Zn4": "3 Zn at 2.47 to 2.60 Å, 2 Mg at 3.03 to 3.05 Å and 4 Ba at 3.46 to 3.52 Å"}, "lowest_mixture_of_other_formulas": [{"formula": "BaZn5", "space_group": "Cmcm", "share_of_atoms": 0.506, "formation_energy_eV_per_atom": -0.26, "structure_is_from": "the Materials Project"}, {"formula": "Ba2Zn3", "space_group": "Immm", "share_of_atoms": 0.357, "formation_energy_eV_per_atom": -0.215, "structure_is_from": "Alexandria"}, {"formula": "BaMg2", "space_group": "P6_3/mmc", "share_of_atoms": 0.136, "formation_energy_eV_per_atom": -0.097, "structure_is_from": "the Materials Project"}], "energy_above_that_mixture_meV_per_atom": 34}, "notes_on_the_results": {"notes": ["The relaxed crystal is itself among the listed phases, one from Alexandria.", "No lower state came from starting with parallel spins."]}, "run_times": {"relaxation_and_ground_state": ["The learned potential PET-MAD, first guess at the structure, which DFT may not use (22 atoms): 17 s on 4 vCPUs (AMD EPYC).", "r²SCAN single point (22 atoms, 20 k-points, spin-polarised): 92 s on 4 vCPUs (Intel Xeon).", "r²SCAN single point, 4 runs (22 atoms): from 13 s (160 k-points) to 42 s (81 k-points, spin-polarised, light settings) on 16 vCPUs, summing to 1.9 min.", "r²SCAN relaxation (22 atoms, 81 k-points, 5 steps): 14 s on 16 vCPUs (AMD EPYC).", "r²SCAN single point with band energies (22 atoms, 80 k-points, bands at 98 k-points): 22 s on 16 vCPUs (AMD EPYC).", "Together these used 47 vCPU-minutes."]}}